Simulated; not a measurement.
{"formula": "CaAgBi", "space_group": "P-62m", "property": "band gap", "method": {"name": "HSE06, without phonons or spin–orbit coupling, but for the values that name the coupling", "program": "dft", "known_error": "In our tests HSE06 closed several narrow gaps, of up to 0.3 eV, and an optical one of 0.75 eV. A zero can also be false where the real crystal has a lower symmetry."}, "notes": ["The change that spin–orbit coupling makes to the gap is from HSE06 made self-consistent with it.", "A gap that the coupling opens usually lies between inverted bands."], "caution": "The crystal's structure or ground state is in some doubt; see the notes after the results.", "structure": {"cell": {"a": 7.636, "c": 4.616}, "sites": [["Ca", "3f", 0.4212, 0, 0], ["Ag", "3g", 0.7552, 0, 0.5], ["Bi", "1a", 0, 0, 0], ["Bi", "2d", "1/3", "2/3", 0.5]], "relaxed_in": "r²SCAN+rVV10", "starting_structure": "a calculated one from the Open Quantum Materials Database"}, "values": {"band_gap_eV": 0.0, "band_gap_with_spin_orbit_eV": 0.05}, "ground_state": {"method": "r²SCAN+rVV10", "program": "dft", "energy_above_hull_meV_per_atom": 0, "band_gap_eV": 0.0, "band_gap_with_spin_orbit_eV": 0.0, "magnetic_order": "none"}, "notes_on_the_results": {"notes": ["The bands touch, cross or nearly do, so any gap is under 0.05 eV.", "The band edges aren't followed once the gap has closed, so how far the bands overlap or have crossed is unknown.", "The remaining notes are on the crystal's structure and ground state.", "The ground state's bands, in r²SCAN+rVV10, touch or overlap only slightly, and that functional can close a real gap."]}, "run_times": {"this_property": ["HSE06 single point with band energies, 3 runs (9 atoms, 96 k-points): from 67 s (bands at 2 k-points) to 2.0 min (bands at 13 k-points) on 16 vCPUs, summing to 4.2 min.", "HSE06+SOC single point with band energies, 4 runs (9 atoms, 96 k-points): from 6.3 min (bands at 3 k-points) to 12 min (bands at 14 k-points) on 32 vCPUs (Intel Xeon), summing to 39 min.", "Together these used 22 vCPU-hours."]}}